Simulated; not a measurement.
{"formula": "Ta4FeB", "space_group": "P4/mcc", "property": "magnetic ground state among collinear orders", "method": {"name": "r²SCAN", "program": "dft", "known_error": "On metals of V to Ni other than oxides and halides in our tests, it told rightly whether a magnet has a net moment or is an antiferromagnet in 82 of 96, made strong magnets' net moments 14% too large on average, and gave moments to 13 of 22 that have no magnetic order. Its competing phases and elements may have used any of our builds. Put on one zero, their energies agreed within 0.13 meV per atom in nine of ten, but about one magnetic run in fifty ended in another state."}, "notes": ["The moments are spins alone, and a site's is that within a sphere whose radius is about 0.4 of its atom's shortest bond.", "The values with spin–orbit coupling rest on a further run, with no atom moved and the spins started along c. All the others leave it out.", "r²SCAN puts the magnetic metals Cr, Fe and Co too low in energy beside many of their compounds, so one that has been made can seem unstable, most of all where that element is among its competing phases.", "Plain r²SCAN's moments in the antiferromagnetic metals that we tested were about right where the measured ones are large, but 1 to 2 μB too high where those are about 2 μB or less. Plain r²SCAN also gives moments, small or large, to many metals that have no magnetic order."], "caution": "Some of these results are doubtful; see the notes after them.", "structure": {"cell": {"a": 5.993, "c": 4.913}, "sites": [["Ta", "8m", 0.1744, 0.3491, 0], ["Fe", "2a", 0, 0, 0.25], ["B", "2c", 0.5, 0.5, 0.25]], "relaxed_in": "r²SCAN", "starting_structure": "a guess, made by putting other elements into a structure that a learned potential had relaxed, and scaling its cell"}, "values": {"magnetic_order": "antiferromagnetic", "kind_of_order_is_decided_in_this_method": true, "net_moment_μB_per_formula_unit": 0.0, "site_moments_μB": {"Ta": [0.05, -0.05], "Fe": [1.88, -1.88]}, "with_spin_orbit": {"sizes_of_spin_moments_μB": {"Fe": 1.86}}, "without_it_on_the_same_k_points": {"sizes_of_spin_moments_μB": {"Fe": 1.87}}, "list_of_orders": [{"order": "the ground state's order (spins opposed in none of the Fe–Fe pairs at 2.46 Å and all at 5.99 Å)", "energy_meV_per_magnetic_atom": -12.5}, {"order": "parallel spins", "energy_meV_per_magnetic_atom": 0}, {"order": "spins opposed in none of the Fe–Fe pairs at 2.46 Å and half at 5.99 Å", "energy_meV_per_magnetic_atom": 7.6}, {"order": "spins opposed in half of the Fe–Fe pairs at 2.46 Å and all at 5.99 Å", "energy_meV_per_magnetic_atom": 82}, {"order": "spins opposed in all of the Fe–Fe pairs at 2.46 Å and none at 5.99 Å", "energy_meV_per_magnetic_atom": 198}]}, "ground_state": {"method": "r²SCAN", "program": "dft", "energy_above_hull_meV_per_atom": 86}, "notes_on_the_results": {"notes": ["By their coarse meshes of k-points, the list's energies can be several meV off.", "Spins are parallel out to 4.91 Å, and opposed in all of the Fe–Fe pairs at 5.99 Å and in all at 6.48 Å. The spins form alternating (110) layers, 4.2 Å apart.", "This is the lowest state found from 15 collinear starts. The list's distances and energies, per Fe, are from rougher runs with fewer k-points, on the structure relaxed from parallel spins. With the two compared states relaxed and with the full k-points, this state lies 15.3 meV per Fe below parallel spins. The list leaves out further states, from +88 up."]}}